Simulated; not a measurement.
{"formula": "BaBrCl", "space_group": "Pnma", "property": "orbital make-up of the electronic states", "method": {"name": "r²SCAN+rVV10, with Löwdin's projections of the states", "program": "our DFT code", "known_error": "In our tests on 61 crystals, our DFT code and VASP agreed within 0.05 eV on a centre and 1 point on a share nine times in ten, but another choice of orbitals often changes a share by 10 to 60% of itself, and typically moves a centre by 0.1 eV, or by 0.3 for an early metal's d and 0.7 for a metal's p."}, "notes": ["Our DFT code projects the states on free atoms' orbitals, made orthogonal by Löwdin's method, and our own script averages over energy, so counts and shares are approximate.", "A shell's centre is the mean energy of the middle 80% of its filled states, over all its element's atoms, and its marks are the means around their 10% and 90% points. Its count includes its share of the bonds, so a formally empty shell has one too.", "Energies are from the valence-band top, and states are counted down to −17 eV. A shell may have gaps between its marks, so its centre is a mean and needn't be a level. Weight in a distant band can pull a mark far out, and the centre too.", "The shares of the highest filled and the lowest empty state are means over any states that are degenerate with them. Those within 0.3 eV can differ, since a flatter band nearby can outweigh that state.", "The rest of the states lies in shells that aren't named, such as most elements' outer s, or in no orbital, as between the atoms. Most metals' empty p shells aren't projected on, so their neighbours' counts and shares take in part of that weight.", "The empty d shell of Ba is projected on for the shares, and not for the counts.", "The d shell of Ba is wide enough to take in part of the neighbours' states, so its weight in the filled states can be too high.", "These states are calculated without spin–orbit coupling, which would split Ba 5p and Br 4p.", "The remaining notes are on the crystal's structure and ground state.", "A crystal with this formula and space group has been made, but this one began from another, predicted structure, and needn't have the same arrangement of atoms.", "Only estimates put some other structures of this formula higher, so one may still be lower. They rest partly on a stored DFT result in VASP's r²SCAN+rVV10, shifted by a fit to the scale of our DFT code's r²SCAN+rVV10, and partly on a structure that a learned potential relaxed, and DFT didn't.", "The gap of a halide in r²SCAN+rVV10 is typically 25 to 35% too narrow, by our tests."], "values": {"filled_shells": {"Ba 5p": {"electrons_per_atom": 6.0, "centre_eV": -10.87, "lower_mark_eV": -11.2, "upper_mark_eV": -10.6}, "Br 4p": {"electrons_per_atom": 5.8, "centre_eV": -0.91, "lower_mark_eV": -2.0, "upper_mark_eV": -0.3}, "Cl 3p": {"electrons_per_atom": 5.8, "centre_eV": -1.59, "lower_mark_eV": -2.3, "upper_mark_eV": -0.5}}, "shares_within_0.3_eV_of_the_valence_band_top_percent": {"Br 4p": 73, "Cl 3p": 24, "Ba 5d": 1, "the rest": 2}, "shares_within_0.3_eV_of_the_conduction_band_bottom_percent": {"Ba 5d": 83, "Cl 3p": 1, "Br 4p": 1, "the rest": 15}, "shares_of_the_highest_filled_state_percent": {"Br 4p": 77, "Cl 3p": 22, "the rest": 1}, "shares_of_the_lowest_empty_state_percent": {"Ba 5d": 83, "Cl 3p": 1, "the rest": 16}}, "structure": {"cell": {"a": 8.132, "b": 4.796, "c": 9.482}, "sites": [["Ba", "4c", 0.2361, 0.25, 0.1223], ["Br", "4c", 0.4704, 0.25, 0.828], ["Cl", "4c", 0.3565, 0.25, 0.433]], "relaxed_in": "r²SCAN+rVV10", "starting_structure": "a calculated one from the Alexandria database"}, "ground_state": {"method": "r²SCAN+rVV10", "program": "our DFT code", "energy_above_hull_meV_per_atom": 0, "magnetic_order": "none"}, "notes_on_the_results": {"notes": ["The highest energy at which Ba 5p holds most of the states is −10.38 eV, and the next band begins 7.75 eV above that."]}, "run_times": {"this_property": ["Our DFT code, r²SCAN+rVV10 single point with density of states, 2 runs (12 atoms, 54 k-points, 504-point k-mesh for the density of states): 35 to 36 s each on 16 vCPUs (Intel Xeon).", "Of these, the runs added for the analysis of the shells (methods run: r²SCAN+rVV10) used 9.6 vCPU-minutes.", "Of these, the runs added for the analysis of the band edges (methods run: r²SCAN+rVV10) used 9.3 vCPU-minutes.", "A calculation may also rest on runs that weren't added for it."]}}